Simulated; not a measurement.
{"property": "how strain changes a hop's barrier", "host": "SiGe ordered as zinc blende", "formula": "SiGe", "defect": "an interstitial Ta", "symbol": "Ta_i", "method": "Plane-wave PAW DFT, in a supercell of 256 sites with one k-point away from Γ, Gaussian smearing of 0.01 eV and no symmetry, at 0 K and without vibrations, dispersion or spin–orbit coupling. The starts are the lowest form and the highest saddle of the lowest path for long-range travel that a search with elastic bands had found in r²SCAN, without strain and with an older build. r²SCAN relaxed the atoms to 0.005 eV/Å without strain, and to 0.01 at each strain of the series. The saddle, to twice those forces, came from a minimum-mode search that tested its curvature and order once but not its ends, and was mostly followed by relaxations across that mode and our own Newton steps along it. HSE06 and PBEsol each moved the atoms again, without strain. Each method has its own lattice and elastic constants, and its cutoff's middle is 450 eV in r²SCAN, 390 eV in HSE06 and 390 eV in PBEsol. Each relaxed cell was searched for lower electronic states, with an open shell's net spin held. A strained one starts from the unstrained structure and magnetic order, so another form may come lower under strain. Dipoles come from the stress less the perfect supercell's, averaged over the defect's own symmetry.", "known_error": "This kind missed its check against measurements. The main methods missed five measured migration volumes, all small, by 93% of their mean size on average. Only one was in a host with a gap, germanium, where r²SCAN has the right sign but over twice the size. No saddle's anisotropy was checked. A migration volume can depend on the supercell's size, mostly in oxides and Ge. In r²SCAN a larger supercell changed 13 of 77 migration volumes by over 10% and 0.5 Å³, with a median of 19% among those. Ten of them were among the 32 in oxides, and two among the five in Ge.", "definitions": "Strain and stress are positive in tension. The conventional cell's a lies along x and its b in the plane of x and y, and tensors are listed as xx, yy, zz, yz, xz and xy. The elastic dipole is minus the formation energy's slope in the strain, with the atoms' chemical potentials fixed. The relaxation volume is that energy's slope in the pressure, where 1 Å³ is 6.24 meV/GPa. It's the crystal's change of volume at a fixed number of sites. An atom's listed neighbours are only its nearest, and may leave out bonds that are over about a tenth longer. The barrier is the saddle's energy over the lowest form's, which needn't lie beside it, and leaves out the defect's formation. The migration dipole is the saddle's less the mean over the lowest form's orientations, and a positive migration volume means that pressure raises the barrier. Under biaxial strain the crystal is a film on the named plane with a free face, and under uniaxial stress a bar along the named direction with free sides, both by linear elasticity. Slopes are for the printed orientation under each equivalent plane or direction. The series takes at each sign the one that lowers the energy most, as if the defect could turn, and does so for the form and the saddle separately, so it gives the easiest copy of this hop, which needn't be enough for long-range travel. The barrier's slopes hold only while a strain splits the lowest form's orientations by less than kT.", "notes": ["By the search, a change of spin on the way could lower the barrier.", "This charge needn't be the stable one at a given Fermi level.", "At a biaxial strain of -2% in r²SCAN, the saddle may have changed its form, as an atom moved 0.26 Å and its spin moved.", "At some strains the program doubted the state or energy of the saddle (changed_orbitals)."], "host_crystal": {"space_group": "F-43m", "a_b_c_Å": {"r²SCAN": [5.547, 5.547, 5.547], "HSE06": [5.551, 5.551, 5.551], "PBEsol": [5.54, 5.54, 5.54]}, "volume_per_atom_Å3": {"r²SCAN": 21.33, "HSE06": 21.38, "PBEsol": 21.25}, "bulk_modulus_GPa": {"r²SCAN": 84, "HSE06": 85, "PBEsol": 81}, "elastic_constants_in_r²SCAN_GPa": {"C11": 149, "C12": 52, "C44": 77}, "band_gap_eV": {"r²SCAN": 0.77, "HSE06": 1.1, "PBEsol": 0.46}, "gap_under_pressure_meV_per_GPa": {"r²SCAN": -17.5, "HSE06": -17.6, "PBEsol": -19.4}}, "lowest_form": {"charge": 0, "net_spin_μB": 1, "structure_in_r²SCAN": {"point_group_within_0.04_Å": "3m", "in_words": "One Ta lies between the sites, with 4 Si at 2.47 to 2.54 Å and 6 Ge at 2.81 to 2.89 Å. The largest moments, in μB, are 0.36 on Ta.", "nearest_atoms_Å": ["Ta 0.00 0.00 0.00", "Si -1.45 1.45 -1.37", "Si -1.45 -1.37 1.45", "Si 1.37 1.45 1.45", "Si 1.47 -1.47 -1.47", "Ge 0.03 -2.81 -0.03", "Ge 2.81 -0.03 -0.03", "Ge 0.03 -0.03 -2.81", "Ge -2.89 0.01 0.01", "Ge -0.01 2.89 0.01", "Ge -0.01 0.01 2.89"]}, "Bader_charges_and_volumes_in_r²SCAN": "Ta +0.74 e and 17.1 Å³; the perfect host's Ge -0.35 e and 23.4 Å³; the perfect host's Si +0.35 e and 19.2 Å³", "elastic_dipole_eV": {"r²SCAN": [5.1, 5.1, 5.1, 0.6, -0.6, -0.6], "HSE06": [4.8, 4.8, 4.8, 0.8, -0.8, -0.8], "PBEsol": [4.0, 4.0, 4.0, 0.4, -0.4, -0.4]}, "relaxation_volume_Å3": {"r²SCAN": 9.6, "HSE06": 9.0, "PBEsol": 8.0}}, "saddle": {"charge": 0, "net_spin_μB": 1, "structure_in_r²SCAN": {"point_group_within_0.04_Å": "3m", "in_words": "One Ta lies between the sites, with 3 Si at 2.50 Å and 3 Ge at 2.55 Å. The largest moments, in μB, are 0.95 on Ta.", "nearest_atoms_Å": ["Ta 0.00 0.00 0.00", "Si -0.91 0.91 -2.15", "Si -0.91 -2.15 0.91", "Si 2.15 0.91 0.91", "Ge -2.44 -0.52 -0.52", "Ge 0.52 2.44 -0.52", "Ge 0.52 -0.52 2.44"]}, "Bader_charges_and_volumes_in_r²SCAN": "Ta +0.79 e and 17.8 Å³", "elastic_dipole_eV": {"r²SCAN": [13.2, 13.2, 13.2, 0.5, -0.5, -0.5], "HSE06": [12.3, 12.3, 12.3, 0.1, -0.1, -0.1], "PBEsol": [12.9, 12.9, 12.9, 1.5, -1.5, -1.5]}, "relaxation_volume_Å3": {"r²SCAN": 25.0, "HSE06": 23.1, "PBEsol": 25.5}}, "hop": {"largest_moves_between_its_ends": "Ta by (-1.4, 1.4, 1.4) Å", "barrier_eV": {"r²SCAN": 2.16, "HSE06": 2.2, "PBEsol": 2.19}, "migration_dipole_eV": {"r²SCAN": [8.1, 8.1, 8.1, 0.5, -0.5, -0.5], "HSE06": [7.5, 7.5, 7.5, 0.1, -0.1, -0.1], "PBEsol": [8.8, 8.8, 8.8, 1.5, -1.5, -1.5]}, "migration_volume_Å3": {"r²SCAN": 15.3, "HSE06": 14.1, "PBEsol": 17.5}, "slopes_of_the_barrier": {"meV_per_%_of_biaxial_strain": {"(0 0 1), (0 1 0), (1 0 0)": {"r²SCAN": -105, "HSE06": -97, "PBEsol": -110}}, "meV_per_%_of_strain_under_uniaxial_stress": {"[1 1 0], [0 1 -1], [1 0 1]": {"r²SCAN": -45, "HSE06": -46, "PBEsol": -37}, "[1 -1 0], [1 0 -1], [0 1 1]": {"r²SCAN": -56, "HSE06": -47, "PBEsol": -68}}}, "classical_rates_with_an_assumed_prefactor_of_1e13_per_s": {"at_400_°C": {"log10_of_hops_per_s": {"r²SCAN": -3.2, "HSE06": -3.4, "PBEsol": -3.4}, "factor_at_1_GPa_of_pressure": {"r²SCAN": 0.19, "HSE06": 0.22, "PBEsol": 0.15}, "range_of_the_methods_in_decades": 0.3}, "at_1000_°C": {"log10_of_hops_per_s": {"r²SCAN": 4.5, "HSE06": 4.3, "PBEsol": 4.3}, "factor_at_1_GPa_of_pressure": {"r²SCAN": 0.42, "HSE06": 0.45, "PBEsol": 0.37}, "range_of_the_methods_in_decades": 0.2}}}, "agreement_of_the_methods": "Each of the defect's volumes and slopes has 3 methods. Of the 6 that aren't close to zero, they agree on every sign, and their range is a median 18% of the largest size.", "series_in_r²SCAN": {"hydrostatic_pressure": {"volume_change_%": [-1.5, 0.0, 1.5], "pressure_GPa": [1.31, 0.0, -1.22], "lowest_form": {"change_in_formation_energy_meV": [78, 0, -74], "mean_distance_from_Ta_to_its_4_nearest_Si_Å": [2.477, 2.484, 2.492]}, "saddle": {"change_in_formation_energy_meV": [204, 0, -190], "mean_distance_from_Ta_to_its_3_nearest_Si_Å": [2.491, 2.502, 2.514]}, "barrier_eV": [2.283, 2.158, 2.042]}, "biaxial_strain_on_(0 0 1)_unless_another_is_named": {"strain_%": [-2.0, -1.0, 0.0, 1.0, 2.0], "stress_GPa": [-3.53, -1.7, 0.0, 1.59, 3.07], "volume_change_per_unit_strain": 1.3, "lowest_form": {"change_in_formation_energy_meV": [115, 62, 0, -69, -143], "mean_distance_from_Ta_to_its_4_nearest_Si_Å": [2.472, 2.478, 2.484, 2.491, 2.496]}, "saddle": {"change_in_formation_energy_meV": [270, 155, 0, -197, -428], "mean_distance_from_Ta_to_its_3_nearest_Si_Å": [2.485, 2.487, 2.502, 2.504, 2.511]}, "barrier_eV": [2.313, 2.251, 2.158, 2.03, 1.873]}, "uniaxial_stress_along_[1 1 0]_unless_another_is_named": {"strain_%": [-1.0, 0.0, 1.0], "stress_GPa": [-1.63, 0.0, 1.55], "volume_change_per_unit_strain": 0.63, "lowest_form": {"direction": ["[1 1 0]", null, "[1 -1 0]"], "change_in_formation_energy_meV": [21, 0, -45], "mean_distance_from_Ta_to_its_4_nearest_Si_Å": [2.483, 2.484, 2.489]}, "saddle": {"direction": ["[1 1 0]", null, "[1 -1 0]"], "change_in_formation_energy_meV": [59, 0, -104], "mean_distance_from_Ta_to_its_3_nearest_Si_Å": [2.49, 2.502, 2.503]}, "barrier_eV": [2.195, 2.158, 2.098]}}, "run_times": ["r²SCAN relaxation and search for lower states of the perfect supercell, in the DFT code (256 atoms): 131 s on 32 vCPUs (AMD EPYC).", "r²SCAN relaxation and search for lower states, in the DFT code (257 atoms): 278 s on 32 vCPUs (AMD EPYC).", "r²SCAN relaxations and searches for lower states under strain of the perfect supercell, in the DFT code, 4 runs (256 atoms): 213 to 426 s each on 32 vCPUs (AMD EPYC).", "r²SCAN relaxations and searches for lower states under strain, in the DFT code (257 atoms): 2,687 s on 32 vCPUs (AMD EPYC).", "r²SCAN saddle search and search for lower states, in the DFT code (257 atoms): 2,907 s on 32 vCPUs (Intel Xeon).", "r²SCAN saddle searches and searches for lower states under strain, in the DFT code (257 atoms): 28,822 s on 32 vCPUs (AMD EPYC).", "HSE06 relaxation and search for lower states of the perfect supercell, in the DFT code (256 atoms): 55 s on one H200.", "HSE06 relaxation and search for lower states, in the DFT code (257 atoms): 2,970 s on 32 vCPUs (Intel Xeon).", "HSE06 saddle search and search for lower states, in the DFT code (257 atoms): 3,524 s on 32 vCPUs (AMD EPYC).", "PBEsol relaxation and search for lower states of the perfect supercell, in the DFT code (256 atoms): 169 s on 16 vCPUs (AMD EPYC).", "PBEsol relaxation and search for lower states, in the DFT code (257 atoms): 452 s on 16 vCPUs (AMD EPYC).", "PBEsol saddle search and search for lower states, in the DFT code (257 atoms): 951 s on 16 vCPUs (Intel Xeon)."]}